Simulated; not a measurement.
{"formula": "Ag6Ga8Sn", "space_group": "R-3", "property": "relaxed structure and formation energy", "method": {"name": "r²SCAN", "program": "dft", "known_error": "On alloys and other crystals with few anions or none in our tests, it missed measured formation enthalpies by 0.05 eV per atom and volumes by 1.5% on average. Its competing phases and elements may have used any of our builds. Put on one zero, their energies agreed within 0.13 meV per atom in nine of ten, but about one magnetic run in fifty ended in another state."}, "notes": ["A learned potential took the relaxation's first steps, and DFT finished it. No distortion of lower symmetry was looked for, except any that an order of spins or orbitals brings, so the crystal may be unstable against one.", "The values with spin–orbit coupling rest on a further run, with no atom moved. All the others leave it out.", "The hull is built from a list of measured and predicted phases of these elements, in the same method. Most of those were relaxed by a learned potential and then loosely by DFT, which in a few left the potential's cell as it was.", "In our tests the cohesive energies of 22 transition metals missed by 0.4 eV per atom on average, and a compound carries its elements' errors in proportion.", "The states at the Fermi level are averaged over about 0.1 eV.", "A label such as Ga1 counts that element's sites, in the structure's order.", "The formation energy is relative to fcc Ag, α-Ga and grey Sn.", "Our list of phases has no other structure of this formula, so none was compared.", "r²SCAN puts grey tin, the reference for Sn, about 0.1 eV per atom too far below white tin, the metal (against the real difference in Mehl et al., arXiv:2010.07168). So a metal's formation energy can be about 0.1 eV too high for each Sn atom, as our fit to measured intermetallics also finds, with a wide scatter. That changes its energy above the hull only where elemental Sn is a competing phase."], "structure": {"cell": {"a": 7.813, "c": 15.639}, "sites": [["Ag", "18f", 0.0416, 0.2335, 0.6446], ["Ga", "6c", 0, 0, 0.2133], ["Ga", "18f", 0.0049, 0.6759, 0.5245], ["Sn", "3a", 0, 0, 0]], "relaxed_in": "r²SCAN", "before_relaxation": {"source": "a calculated one from the Alexandria database", "space_group": "R-3", "cell": {"a": 7.905, "c": 15.857}, "sites": [["Ag", "18f", 0.0372, 0.234, 0.6425], ["Ga", "6c", 0, 0, 0.2167], ["Ga", "18f", 0.0046, 0.6772, 0.5271], ["Sn", "3a", 0, 0, 0]]}}, "values": {"formation_energy_eV_per_atom": 0.081, "energy_above_hull_meV_per_atom": 88, "cohesive_energy_eV_per_atom": 2.8, "band_gap_eV": 0.0, "states_at_fermi_level_per_eV_per_atom": 0.36, "unenhanced_sommerfeld_coefficient_mJ_per_K2_per_mol_of_atoms": 0.86, "density_g_per_cm3": 7.98, "volume_Å3_per_atom": 18.37, "magnetic_order": "none", "formation_energy_with_spin_orbit_eV_per_atom": 0.081, "band_gap_with_spin_orbit_eV": 0.0, "states_at_fermi_level_with_spin_orbit_per_eV_per_atom": 0.36, "dimensions_of_bonding": 3, "is_polar": false, "nearest_neighbours_Å": {"Ga–Ga": 2.66, "Ag–Ga": 2.7, "Ag–Sn": 3.01}, "neighbours": {"Ag": "5 Ga (4 at 2.70 to 2.81 and 1 at 3.16 Å), 5 Ag (2 at 2.92, 1 at 2.96 and 2 at 3.07 Å) and 1 Sn at 3.01 Å", "Ga1": "6 Ga (3 at 2.68 and 3 at 2.83 Å), 3 Ag at 2.79 Å and 1 Sn at 3.34 Å", "Ga2": "5 Ga at 2.66 to 2.83 Å, 4 Ag (3 at 2.70 to 2.81 and 1 at 3.16 Å) and 1 Sn at 3.42 Å", "Sn": "6 Ag at 3.01 Å and 8 Ga (2 at 3.34 and 6 at 3.42 Å)"}, "lowest_mixture_of_other_formulas": [{"formula": "Ag3Ga", "space_group": "R3", "share_of_atoms": 0.533, "formation_energy_eV_per_atom": -0.014, "structure_is_by_analogy": true}, {"formula": "Ga", "share_of_atoms": 0.4}, {"formula": "Sn", "share_of_atoms": 0.067}], "energy_above_that_mixture_meV_per_atom": 88}, "notes_on_the_results": {"notes": ["No lower state came from starting with parallel spins."]}, "run_times": {"relaxation_and_ground_state": ["The learned potential PET-MAD, first guess at the structure, which DFT may not use (15 atoms): 14 s on 4 vCPUs (AMD EPYC).", "r²SCAN single point, 2 runs (15 atoms): 22 s (5×5×5 k-mesh, light settings) and 25 s (50 k-points, spin-polarised) on 4 vCPUs (Intel Xeon).", "r²SCAN single point, 3 runs (15 atoms): from 5 s (5×5×5 k-mesh, spin-polarised, light settings) to 9 s (7×7×7 k-mesh) on 16 vCPUs (AMD EPYC), summing to 21 s.", "r²SCAN relaxation, 2 runs (15 atoms, 5 steps): 23 s (162 k-points) and 35 s (7×7×7 k-mesh) on 16 vCPUs (Intel Xeon).", "r²SCAN single point with band energies (15 atoms, 162 k-points, bands at 172 k-points): 14 s on 16 vCPUs (AMD EPYC).", "r²SCAN single point with density of states (15 atoms, 81 k-points, 648-point k-mesh for the density of states): 9 s on 16 vCPUs (AMD EPYC).", "r²SCAN+SOC single point with density of states (15 atoms, 81 k-points, 648-point k-mesh for the density of states): 28 s on 16 vCPUs (AMD EPYC).", "Together these used 39 vCPU-minutes."]}}